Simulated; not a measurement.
{"formula": "KNa2Sn2Cl7", "space_group": "Imm2", "property": "electric field gradients and quadrupole couplings", "method": {"name": "r²SCAN+rVV10", "program": "dft", "known_error": "In our tests on 74 crystals, 83 quadrupole couplings of various elements lay typically 10% from the measured ones, and within 25% four times in five, though small ones can be far off."}, "notes": ["The gradients are for atoms at rest. Vzz is the tensor's principal value of largest size. A coupling is the size of eQVzz/h, for the isotope's tabulated quadrupole moment Q (Stone, IAEA, INDC(NDS)-0833, 2021). A site's number counts its element's sites in the structure's order.", "Spin–orbit coupling is left out, which can move the gradients at and beside Sn. In our tests it moved some heavy elements' by next to nothing, and Bi's in Bi₂Se₃ by over half.", "The remaining notes are on the crystal's structure and ground state.", "The gap of a halide in r²SCAN+rVV10 is typically 25 to 35% too narrow, by our tests.", "With spin–orbit coupling a gap in r²SCAN+rVV10 is usually too narrow, so it needn't be nearer the real one than the gap without."], "values": {"sites": {"K": {"Vzz_1e21_V_per_m2": 0.69, "asymmetry": 0.11, "isotope": "39K", "quadrupole_coupling_size_MHz": 1.0, "highest_NQR_line_MHz": 0.502}, "Na": {"Vzz_1e21_V_per_m2": 0.27, "asymmetry": 0.47, "isotope": "23Na", "quadrupole_coupling_size_MHz": 0.672, "highest_NQR_line_MHz": 0.348}, "Sn": {"Vzz_1e21_V_per_m2": -8.14, "asymmetry": 0.02}, "Cl1": {"Vzz_1e21_V_per_m2": 9.78, "asymmetry": 0.22, "Vzz_axis": "along b (towards a neighbouring Sn)", "isotope": "35Cl", "quadrupole_coupling_size_MHz": 19.3, "highest_NQR_line_MHz": 9.74}, "Cl2": {"Vzz_1e21_V_per_m2": 10.1, "asymmetry": 0.46, "Vzz_axis": "along a (towards a neighbouring Sn)", "isotope": "35Cl", "quadrupole_coupling_size_MHz": 20.0, "highest_NQR_line_MHz": 10.3}, "Cl3": {"Vzz_1e21_V_per_m2": 2.38, "asymmetry": 0.12, "Vzz_axis": "towards a neighbouring Sn", "isotope": "35Cl", "quadrupole_coupling_size_MHz": 4.69, "highest_NQR_line_MHz": 2.35}, "Cl4": {"Vzz_1e21_V_per_m2": 11.2, "asymmetry": 0.26, "Vzz_axis": "along c (towards a neighbouring Sn)", "isotope": "35Cl", "quadrupole_coupling_size_MHz": 22.1, "highest_NQR_line_MHz": 11.2}}}, "structure": {"cell": {"a": 5.569, "b": 22.147, "c": 5.706}, "sites": [["K", "2a", 0, 0, 0], ["Na", "4d", 0, 0.2511, 0.3326], ["Sn", "4d", 0, 0.3765, 0.8496], ["Cl", "2b", 0, 0.5, 0.8027], ["Cl", "4d", 0, 0.1219, 0.3254], ["Cl", "4d", 0, 0.2491, 0.8288], ["Cl", "4d", 0, 0.3777, 0.399]], "relaxed_in": "r²SCAN+rVV10", "starting_structure": "a calculated one from the Alexandria database"}, "ground_state": {"method": "r²SCAN+rVV10", "program": "dft", "energy_above_hull_meV_per_atom": 70, "magnetic_order": "none"}, "notes_on_the_results": {"notes": ["By Löwdin's projections, Cl1's p orbital along the axis of Vzz holds 1.68 electrons, and the two across it 1.94 each on average; Cl2's p orbital along the axis of Vzz holds 1.69 electrons, and the two across it 1.93 each on average; Cl4's p orbital along the axis of Vzz holds 1.67 electrons, and the two across it 1.93 each on average. These counts move charge from anions to cations, so they compare only between sites with like neighbours, and to about 0.03 electron. In our tests such counts followed large changes of a gradient, but not always those of about 10%."]}, "run_times": {"this_property": ["r²SCAN+rVV10 single point with electric field gradients (12 atoms, 147 k-points): 27 s on 4 vCPUs (AMD EPYC).", "r²SCAN+rVV10 single point (12 atoms, 147 k-points): 69 s on 4 vCPUs (Intel Xeon).", "Together these used 6.4 vCPU-minutes."]}}